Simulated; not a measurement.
{"formula": "Th3Pt4Al4", "space_group": "Immm", "property": "electric field gradients and quadrupole couplings", "method": {"name": "r²SCAN", "program": "dft", "known_error": "These runs use's own PAW data, which differ from the ground state's."}, "notes": ["The gradients are for atoms at rest. Vzz is the tensor's principal value of largest size. A coupling is the size of eQVzz/h, for the isotope's tabulated quadrupole moment Q (Stone, IAEA, INDC(NDS)-0833, 2021). A site's number counts its element's sites in the structure's order.", "Spin–orbit coupling is left out, which can move the gradients at and beside Th and Pt. In our tests it moved some heavy elements' by next to nothing, and Bi's in Bi₂Se₃ by over half."], "caution": "Some of these results are doubtful; see the notes after them.", "structure": {"cell": {"a": 4.206, "b": 7.276, "c": 14.424}, "sites": [["Th", "2a", 0, 0, 0], ["Th", "4j", 0.5, 0, 0.3804], ["Pt", "4h", 0, 0.2104, 0.5], ["Pt", "4i", 0, 0, 0.2194], ["Al", "8l", 0, 0.3074, 0.3221]], "relaxed_in": "r²SCAN", "starting_structure": "a guess, made by putting other elements into another crystal's structure, and relaxing or resizing it with learned potentials"}, "values": {"sites": {"Th1": {"Vzz_1e21_V_per_m2": -11.9, "asymmetry": 0.19, "isotope": "229Th", "quadrupole_coupling_size_MHz": 897, "highest_NQR_line_MHz": 267}, "Th2": {"Vzz_1e21_V_per_m2": -31.4, "asymmetry": 0.26, "isotope": "229Th", "quadrupole_coupling_size_MHz": 2364, "highest_NQR_line_MHz": 700}, "Pt1": {"Vzz_1e21_V_per_m2": -35.5, "asymmetry": 0.21, "Vzz_axis": "along c"}, "Pt2": {"Vzz_1e21_V_per_m2": -12.5, "asymmetry": 0.93, "Vzz_axis": "along a"}, "Al": {"Vzz_1e21_V_per_m2": 1.57, "asymmetry": 0.37, "isotope": "27Al", "quadrupole_coupling_size_MHz": 5.58, "highest_NQR_line_MHz": 1.63}}}, "ground_state": {"method": "r²SCAN", "program": "dft", "energy_above_hull_meV_per_atom": 0, "magnetic_order": "none"}, "notes_on_the_results": {"notes": ["At Pt2, a coarser mesh of k-points changes the gradient by 5%.", "By Löwdin's projections in the DFT code, Pt1's d orbitals hold 8.87 electrons, and dxy + dx²−y² − (dxz + dyz)/2 − dz² is −0.01, with z along the axis of Vzz; Pt2's d orbitals hold 8.94 electrons, and dxy + dx²−y² − (dxz + dyz)/2 − dz² is +0.03, with z along the axis of Vzz. These counts move charge from anions to cations, so they compare only between sites with like neighbours, and to about 0.03 electron. A positive imbalance makes Vzz more positive, but uneven p orbitals, which aren't counted, often outweigh it.", "The gradient at Pt1 and Pt2 is what is left of large parts that cancel.", "At Th1, Th2 and Al, a coarser mesh of k-points may change the gradient by up to a quarter, or by 0.04 × 10²¹ V/m² where it is small.", "We haven't compared a gradient at Th1, Th2, Pt1 and Pt2 with measurement, so the known error doesn't cover it.", "Where the asymmetry is near 1, Vzz's sign and axis say little."]}, "run_times": {"this_property": ["r²SCAN single point with electric field gradients (11 atoms, 960 k-points): 97 s on 4 vCPUs (Intel Xeon).", "r²SCAN single point with electric field gradients on a coarser k-mesh as a check (11 atoms, 432 k-points): 86 s on 4 vCPUs (Intel Xeon).", "r²SCAN single point (11 atoms, 432 k-points): 18 s on 4 vCPUs (AMD EPYC).", "Together these used 13 vCPU-minutes."]}}